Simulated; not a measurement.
{"formula": "AcHBrCl", "space_group": "R3m", "property": "Bader charges", "method": {"name": "r²SCAN+rVV10, with Bader's analysis of the density", "program": "our DFT code", "known_error": "In our tests on over 100 crystals, our DFT code's and VASP's mean charges of an element differed by 0.01 e in the median, and by about 0.3 e at most, in perchlorates, where our DFT code's match a calculation with all the electrons."}, "notes": ["A Bader charge is not an oxidation state: in a salt it's usually smaller, and in an alloy it also counts how the atoms share the space.", "Our own script averages the atoms' charges, and gives any maximum of the density on a bond between two like atoms of a non-metal or metalloid to those atoms.", "The values leave out spin–orbit coupling.", "The remaining notes are on the crystal's structure and ground state.", "The gap of a halide in r²SCAN+rVV10 is typically 25 to 35% too narrow, by our tests."], "structure": {"cell": {"a": 4.258, "c": 19.942}, "sites": [["Ac", "3a", 0, 0, 0], ["H", "3a", 0, 0, 0.3342], ["Br", "3a", 0, 0, 0.7675], ["Cl", "3a", 0, 0, 0.5786]], "relaxed_in": "r²SCAN+rVV10", "starting_structure": "a calculated one from the Alexandria database"}, "values": {"mean_charges_e": {"Ac": 2.13, "H": -0.66, "Br": -0.71, "Cl": -0.76}, "mean_basin_volumes_Å3": {"Ac": 23.4, "H": 9.7, "Br": 38.1, "Cl": 32.1}}, "ground_state": {"method": "r²SCAN+rVV10", "program": "our DFT code", "energy_above_hull_meV_per_atom": 9, "magnetic_order": "none"}, "run_times": {"this_property": ["Our DFT code, r²SCAN+rVV10 single point with Bader charges (4 atoms, 392 k-points): 23 s on 4 vCPUs (Intel Xeon)."]}}